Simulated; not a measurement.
{"formula": "Sn4SbSe7", "space_group": "Cm", "property": "Mössbauer parameters", "of": {"nucleus": "119Sn"}, "method": {"name": "r²SCAN+rVV10", "program": "dft", "known_error": "In our tests its isomer shifts missed 27 measured ones by 0.12 mm/s on average, and its splittings were typically a quarter off, and too large for tin(II)."}, "notes": ["The parameters are for atoms at rest. Velocities are for the γ ray of 23.87 keV. The splitting has the sign of eQVzz, for the excited level's tabulated quadrupole moment Q of −132 mb (Stone, IAEA, INDC(NDS)-0833, 2021). A site's number counts its element's sites in the structure's order.", "The isomer shift is against CaSnO₃ or SnO₂, from the density at the nucleus by a straight line that is fitted to the measured shifts of 27 sites. How well it ranks similar crystals hasn't been tested.", "Spin–orbit coupling is left out, which can move the gradients at and beside Sn and Sb. In our tests it moved some heavy elements' by next to nothing, and Bi's in Bi₂Se₃ by over half."], "values": {"sites": {"Sn1": {"isomer_shift_mm_per_s": 1.81, "quadrupole_splitting_mm_per_s": 0.39, "Vzz_1e21_V_per_m2": -4.56, "asymmetry": 0.43, "Vzz_axis": "towards a neighbouring Se"}, "Sn2": {"isomer_shift_mm_per_s": 2.47, "quadrupole_splitting_mm_per_s": -0.23, "Vzz_1e21_V_per_m2": 2.78, "asymmetry": 0.15, "Vzz_axis": "at 31° to its shortest bond (to Se)"}, "Sn3": {"isomer_shift_mm_per_s": 3.55, "quadrupole_splitting_mm_per_s": 0.85, "Vzz_1e21_V_per_m2": -9.81, "asymmetry": 0.55, "Vzz_axis": "at 55° to its shortest bond (to Se)"}, "Sn4": {"isomer_shift_mm_per_s": 3.48, "quadrupole_splitting_mm_per_s": 0.86, "Vzz_1e21_V_per_m2": -10.3, "asymmetry": 0.23, "Vzz_axis": "at 38° to its shortest bond (to Se)"}}, "mean_isomer_shift_mm_per_s": 2.83}, "structure": {"cell": {"a": 12.945, "b": 4.109, "c": 12.549, "beta": 104.38}, "sites": [["Sn", "2a", 0, 0, 0], ["Sn", "2a", 0.1109, 0, 0.4336], ["Sn", "2a", 0.3367, 0, 0.1902], ["Sn", "2a", 0.6714, 0, 0.8301], ["Sb", "2a", 0.8621, 0, 0.5622], ["Se", "2a", 0.0173, 0, 0.7934], ["Se", "2a", 0.2543, 0, 0.6376], ["Se", "2a", 0.3507, 0, 0.9676], ["Se", "2a", 0.4833, 0, 0.4808], ["Se", "2a", 0.6491, 0, 0.0457], ["Se", "2a", 0.725, 0, 0.3643], ["Se", "2a", 0.9886, 0, 0.2122]], "relaxed_in": "r²SCAN+rVV10", "starting_structure": "a calculated one from the Alexandria database"}, "ground_state": {"method": "r²SCAN+rVV10", "program": "dft", "energy_above_hull_meV_per_atom": 39, "magnetic_order": "none"}, "notes_on_the_results": {"notes": ["By Löwdin's projections, Sn1's valence shell holds 1.37 s and 2.01 p electrons, of which the p orbital along the axis of Vzz holds 0.68 electrons, and the two across it 0.67 each on average; Sn3's valence shell holds 1.88 s and 1.76 p electrons, of which the p orbital along the axis of Vzz holds 0.67 electrons, and the two across it 0.55 each on average; Sn4's valence shell holds 1.86 s and 1.78 p electrons, of which the p orbital along the axis of Vzz holds 0.68 electrons, and the two across it 0.55 each on average. These counts move charge from anions to cations, so they compare only between sites with like neighbours, and to about 0.03 electron. In our tests an imbalance of under 0.2 electron followed the gradient poorly. In a few test crystals an s electron was worth about +3.6 mm/s of shift, and a p electron −0.4."]}, "run_times": {"this_property": ["r²SCAN+rVV10 single point with electric field gradients, 2 runs (12 atoms): 3.7 min (288 k-points) and 4.3 min (576 k-points) on 4 vCPUs (Intel Xeon).", "r²SCAN+rVV10 single point (12 atoms, 288 k-points): 6.2 min on 4 vCPUs (Intel Xeon Platinum 8175M).", "Together these used 57 vCPU-minutes."]}}